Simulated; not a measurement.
{"formula": "Y2Ga3", "space_group": "Cmcm", "property": "magnetic ground state among collinear orders", "method": {"name": "r²SCAN", "program": "dft", "known_error": "On metals with no moment on V to Ni or in an f shell in our tests, it told rightly whether a magnet has a net moment or is an antiferromagnet in 4 of 7, gave moments to 7 of 18 that have no magnetic order, and made weak magnets' moments several times too large. Its competing phases and elements may have used any of our builds. Put on one zero, their energies agreed within 0.13 meV per atom in nine of ten, but about one magnetic run in fifty ended in another state."}, "notes": ["The moments are spins alone, and a site's is that within a sphere whose radius is about 0.4 of its atom's shortest bond.", "A label such as Y2 counts that element's sites, in the structure's order."], "values": {"magnetic_order": "antiferromagnetic", "kind_of_order_is_decided_in_this_method": true, "net_moment_μB_per_formula_unit": 0.0, "site_moments_μB": {"Y2": [0.11, -0.11], "Ga3": [0.02, -0.02]}}, "structure": {"cell": {"a": 4.206, "b": 25.484, "c": 4.124}, "sites": [["Y", "4c", 0, 0.0726, 0.25], ["Y", "4c", 0, 0.7962, 0.25], ["Ga", "4c", 0, 0.3812, 0.25], ["Ga", "4c", 0, 0.476, 0.25], ["Ga", "4c", 0, 0.6744, 0.25]], "relaxed_in": "r²SCAN", "starting_structure": "a calculated one, made by putting other elements into a structure from the Materials Project or the Crystallography Open Database and relaxing it with the learned potential PET-OMat"}, "ground_state": {"method": "r²SCAN", "program": "dft", "energy_above_hull_meV_per_atom": 0}, "notes_on_the_results": {"notes": ["Spins are parallel out to 9.37 Å, and opposed in all of the Y2–Y2 pairs at 10.59 Å and in none at 10.78 Å. Each spin is spread over several atoms or lies between them. The spin density's absolute value adds up to 0.41 μB per formula unit, and the moments within atomic spheres, without their signs, to 0.14. The state that counts as parallel spins has a net moment of 0.25 μB per formula unit, though part of that state's own spin density is opposed, so that its absolute value adds up to 0.36. DFT often gives a metal weak moments that the real one lacks, so this one's may not be real.", "This is the lowest state found from 13 collinear starts. With the two compared states relaxed and with the full k-points, this state lies 2.4 meV per magnetic atom below parallel spins. Most of the moment lies outside the spheres of the atoms that count as magnetic, so these energies aren't couplings between those atoms' spins. On the structure relaxed from parallel spins, this order lies 2.1 meV per magnetic atom below them with the full k-points, and 1.9 below them with a finer mesh. The atoms that count as magnetic here are half of the Y."]}}